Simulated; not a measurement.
{"formula": "Ca3Al2P4", "space_group": "C2/c", "property": "point defect", "of": {"defect": "Ca on Al's site"}, "method": {"name": "HSE06 supercell at one k-point, with the atoms held where r²SCAN left them after a search in PBEsol, and corrected for its size", "program": "VASP 6.6.1, with our DFT code for the band gap and the permittivities, and pydefect 0.10.1 for the correction", "known_error": "This sort of defect wasn't checked systematically, but donors' levels deeper than 0.1 eV were 0.3 eV from measured ones on average, and anion vacancies' 0.5 eV; it binds localised holes less deeply than our study in r²SCAN, by up to 2 eV in the widest gaps."}, "notes": ["Charges from +1 to −1 were calculated, in a supercell of 54 atoms whose images lie 9.8 Å apart. There, at one mean-value k-point, away from Γ, VASP relaxed ten defect structures with PBEsol, and then, with r²SCAN, the best at each charge that the defect held. A relaxation stops, often at its first step in the second functional, once it is predicted to gain under 4 meV more in the first or 8 meV in the second, and that gain is counted. One that runs out of steps may have up to 50 meV left. The size correction (after Kumagai and Oba) uses a static permittivity of 14 to 22 by axis.", "Only the nearest neighbours are listed, so longer bonds may be left out.", "The remaining notes are on the crystal's structure and ground state.", "The gap in r²SCAN is typically 20 to 30% too narrow, by our tests."], "caution": "Some of these results are doubtful; see the notes after them.", "values": {"host_band_gap_eV": 1.93, "stable_charges": [0, -1], "further_charges_may_be_stable": true, "transition_levels": [{"charges": "0/-1", "above_valence_band_eV": null, "below_conduction_band_eV": null}]}, "structure": {"cell": {"a": 12.631, "b": 9.821, "c": 6.46, "beta": 90.39}, "sites": [["Ca", "4e", 0, 0.0986, 0.25], ["Ca", "8f", 0.1206, 0.3708, 0.972], ["Al", "8f", 0.2037, 0.124, 0.5892], ["P", "8f", 0.1136, 0.3281, 0.4765], ["P", "8f", 0.1558, 0.0859, 0.9359]], "relaxed_in": "r²SCAN", "starting_structure": "a calculated one from the Materials Project"}, "ground_state": {"method": "r²SCAN", "program": "our DFT code", "energy_above_hull_meV_per_atom": 0, "magnetic_order": "none"}, "notes_on_the_results": {"notes": ["VASP then ran HSE06 on two of the defect's structures and on the perfect cell, with the atoms held. Those are the states that were stable in r²SCAN or might become so, and the hybrid hasn't tested any other charge. The valence-band top is the perfect cell's highest level, moved by r²SCAN's step from its k-point to the true top, and the gap of 1.9 eV is HSE06's by our DFT code.", "A carrier is widely spread in the hybrid. In so small a cell its exchange with itself and the size correction then make its level too deep, so that isn't settled. In our tests such acceptors came out 0.15 to 0.35 eV deeper than measured.", "As the Fermi level rises through the gap, the defect's charge goes from 0 to −1. (0/−1) isn't settled, and came out 0.03 eV above the valence-band top and 1.90 eV below the conduction-band bottom. No positive state was found to be stable in the gap (but no starting structure put a second hole into the first one's distortion).", "Counting from the valence-band top, the study from r²SCAN's energies, in the same gap, has (0/−1) at 0.16 eV. That study's energy at a charge of 0 isn't plain r²SCAN's, whose self-interaction tends to spread a carrier. The trapped hole's energy is taken from its orbital, as calculated in the same structure without that carrier.", "At a charge of −1, it has 4 P at 2.64 to 2.68 Å and 1 Al at 2.99 Å, where Al had 4 P at 2.35 to 2.41 Å and 1 Al at 2.97 Å. At a charge of 0, with one unpaired electron and 73% of the atoms' spin on two P, it has 4 P at 2.66 Å and 1 Al at 3.01 Å, where Al had 4 P at 2.35 to 2.41 Å and 1 Al at 2.97 Å.", "At a charge of 0 a carrier has a wide orbital, which in so small a cell gains up to 0.11 eV too much by exchange with itself, so it may be bound that much less."]}, "run_times": {"this_property": ["Our DFT code, r²SCAN single point (18 atoms, 24 k-points): 9 s on 4 vCPUs (Intel Xeon Platinum 8375C).", "Our DFT code, HSE06 single point with band energies (18 atoms, 36 k-points, bands at 1 k-point): 3.3 min on 16 vCPUs (AMD EPYC).", "Our DFT code, r²SCAN single point with band energies (18 atoms, 50 k-points, bands at 4 k-points): 17 s on 4 vCPUs (Intel Xeon 6975P-C).", "Our DFT code, r²SCAN DFPT Γ-point phonons, permittivity and Born charges with their ground state (18 atoms, 48 k-points, further k-points of its own for the field's response): 5.5 min on 4 vCPUs (Intel Xeon 6975P-C).", "pydefect, finite-size charge corrections, 13 runs: 2 to 4 s each on 4 vCPUs (AMD EPYC), summing to 32 s.", "Its runs, timed or not, include those on the perfect crystal, and the semilocal search for the defect's structures."]}}